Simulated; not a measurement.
{"formula": "Cs2MgGe3Se8", "space_group": "P2_12_12_1", "property": "relaxed structure and ground state", "method": {"name": "r²SCAN", "program": "dft", "in_general": "The crystal is relaxed with density functional theory in a plane-wave PAW code, using r²SCAN, a meta-GGA functional, with spin. DFT starts from a learned potential's guess (PET-MAD or PET-OMat) where that lies near the starting structure, and from the starting structure too where the guess goes far. A few collinear magnetic orders are tried wherever a moment survives, and the relaxation keeps the starting symmetry unless such an order lowers it. All this is at 0 K, for perfectly ordered crystals, without zero-point energy, spin–orbit coupling, a Hubbard U or long-range dispersion forces."}, "structure": {"cell": {"a": 7.751, "b": 13.201, "c": 17.919}, "sites": [["Cs", "4a", 0.2213, 0.1977, 0.3492], ["Cs", "4a", 0.2428, 0.127, 0.9449], ["Mg", "4a", 0.0146, -0.0013, 0.6515], ["Ge", "4a", 0.015, 0.528, 0.3463], ["Ge", "4a", 0.2331, 0.5508, 0.6785], ["Ge", "4a", 0.2428, 0.5533, 0.0181], ["Se", "4a", -0.0009, 0.4109, 0.4507], ["Se", "4a", 0.0035, 0.9191, 0.2625], ["Se", "4a", 0.0047, 0.12, 0.7641], ["Se", "4a", 0.0104, 0.1127, 0.5335], ["Se", "4a", 0.2122, 0.3765, 0.6399], ["Se", "4a", 0.2313, 0.1284, 0.1511], ["Se", "4a", 0.2356, 0.3785, 0.0552], ["Se", "4a", 0.2392, 0.373, 0.8447]], "relaxed_in": "r²SCAN", "starting_structure": "a measured one from the Crystallography Open Database", "before_relaxation": {"space_group": "P2_12_12_1", "cell": {"a": 7.663, "b": 12.724, "c": 17.772}, "sites": [["Cs", "4a", 0.2306, 0.1874, 0.3483], ["Cs", "4a", 0.2442, 0.1261, 0.9462], ["Mg", "4a", 0.0193, 0.001, 0.6524], ["Ge", "4a", 0.0168, 0.5255, 0.3467], ["Ge", "4a", 0.235, 0.5501, 0.6776], ["Ge", "4a", 0.2399, 0.56, 0.017], ["Se", "4a", 0, 0.4027, 0.4497], ["Se", "4a", 0.0038, 0.9127, 0.2622], ["Se", "4a", 0.0089, 0.1212, 0.7677], ["Se", "4a", 0.0154, 0.1207, 0.5353], ["Se", "4a", 0.221, 0.3694, 0.6402], ["Se", "4a", 0.2285, 0.1313, 0.1501], ["Se", "4a", 0.2341, 0.3796, 0.053], ["Se", "4a", 0.2365, 0.3719, 0.8435]]}}, "values": {"volume_Å3_per_atom": 32.74, "density_g_per_cm3": 4.13, "formation_energy_eV_per_atom": -0.852, "cohesive_energy_eV_per_atom": 3.35, "band_gap_eV": 1.97, "least_direct_gap_eV": 1.97, "magnetic_order": "none"}, "measured": ["Measured at an unlisted temperature: a = 7.663 Å, b = 12.724 Å and c = 17.772 Å (Morris et al., Chemistry of Materials, 2013; COD 4001805). The relaxed volume is 5.8% larger. In the measured cell, the relaxed fractional coordinates put every atom within 0.15 Å of its measured place. One Cs atom's nearest Cs in the measured crystal lies at 4.36 Å, and in the relaxed one those two lie 4.63 Å apart. Either the calculation or the measurement may be at fault, since published coordinates are often much less sure than the cell."], "notes_on_the_results": {"notes": ["Relaxed Cs₂MgGe₃Se₈: space group P2_12_12_1, 56 atoms in the primitive cell, 32.74 Å³ per atom, 4.13 g/cm³", "Neighbours: Cs1 has 10 Se at 3.67 to 4.42 Å [1 more Se at 4.94 Å]. Cs2 has 9 Se at 3.70 to 4.02 Å. Mg has 4 Se (1 at 2.57, 1 at 2.58 and 2 at 2.59 Å) [MgSe₄ tetrahedron, angles 99 to 115°]. Ge1, Ge2 and Ge3 have 4 Se at 2.30 to 2.43 Å [GeSe₄ tetrahedron, angles 96 to 117°]. Se1 has 2 Ge at 2.38 and 2.43 Å (103° apart) and 3 Cs (1 at 3.77, 1 at 3.89 and 1 at 4.42 Å). Se2 and Se7 have 2 Ge at 2.38 to 2.43 Å (83 to 102° apart) and 3 Cs at 3.82 to 4.34 Å. Se3 and Se6 have 1 Ge at 2.30 to 2.32 Å, 1 Mg at 2.58 to 2.59 Å and 2 Cs at 3.67 to 3.84 Å. Se4 has 1 Ge at 2.31 Å, 1 Mg at 2.59 Å and 3 Cs (1 at 3.85, 1 at 3.96 and 1 at 4.02 Å). Se5 has 2 Ge at 2.40 and 2.41 Å (83° apart) and 2 Cs at 3.93 and 4.07 Å. Se8 has 1 Ge at 2.31 Å, 1 Mg at 2.57 Å and 1 Cs at 3.71 Å. The shortest Ge–Ge distance is 3.19 Å and Mg–Ge 3.67 Å.", "Formation energy: −0.852 eV per atom, from bcc Cs (space group Im-3m), hcp Mg (space group P6_3/mmc), Ge (space group Fd-3m) and trigonal Se (space group P3_121).", "Magnetism: no moments survive from a start with parallel spins.", "Band gap (r²SCAN): 1.97 eV, direct, at a point near k = (0, 0.22, 0). The valence bands are as high at Γ, to within 0.01 eV. Here k is in the reciprocal axes of the conventional cell."]}, "run_times": {"this_calculation": ["The learned potential PET-MAD, first guess at the structure, which DFT may not use (56 atoms): 18 s on 4 vCPUs (AMD EPYC).", "r²SCAN single point, 2 runs (56 atoms): 46 s (6 k-points, spin-polarised) and 3.0 min (45 k-points) on 16 vCPUs (AMD EPYC).", "r²SCAN relaxation (56 atoms, 6 k-points, 6 steps): 53 s on 16 vCPUs (AMD EPYC).", "r²SCAN single point with band energies, 2 runs (56 atoms, 6 k-points): 61 s (bands at 13 k-points) and 1.7 min (bands at 28 k-points) on 16 vCPUs (AMD EPYC).", "Together these used 2.0 vCPU-hours."]}}